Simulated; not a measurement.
{"fragment": "Cl", "formula": "Cl", "covered_by": "tmm*, 2 in the cell, or 2.1 a nm²", "abbreviations": {"tmm": "trimethylenemethane, C4H6"}, "face": "CsCl-type RuSi(110)", "about": "Part of a network of reactions for the thermal atomic layer deposition of RuSi on itself. The slab was cut from the crystal at rev-vdW-DF2's lattice (a = 2.931 Å), and is 6.3 Å thick, with its lowest 50% of atoms held and Ru and Si outermost. In rev-vdW-DF2 it had the lowest surface energy of 8 endings of 5 low-index faces that aren't polar, each in its smallest cell, at chemical potentials midway between those of the film's equilibria with its two neighbouring solids. In rev-vdW-DF2's tests of this slab with Cl, CO and an adatom, a finer k-mesh than the energies' moved an energy of adsorption by up to 0.03 eV (1.5%), a wider cell (where the site was the same) by 0.02 eV (1.1%), and more held layers by 0.04 eV (2.2%), where the percentages are of those energies' mean size. The film is taken to be this form of the crystal, though it may grow in another, or be amorphous.", "method": "Plane-wave PAW DFT in our DFT code. rev-vdW-DF2 made the structures and vibrations, from starts that learned potentials proposed, and r²SCAN+rVV10, optB88-vdW and RPBE are single points on those structures. optB88-vdW is close kin to rev-vdW-DF2, so their agreement shows little. RPBE has no dispersion, so it binds large fragments too weakly, to the slab and to each other. A star marks what is adsorbed. Energies are electronic, with no zero-point energy unless they say so. PET-MAD ran with D3 dispersion. The slab is Ru32Si32, with its lowest 32 atoms held, in a cell of 0.97 nm² by 22.5 Å, with a dipole correction. Its k-mesh is 2×2 shifted for structures and 3×3 for energies, which are extrapolated from a Gaussian smearing of 0.2 eV. Each energy had a search for lower electronic states. rev-vdW-DF2's also tested for a magnet, and the other methods have spin only where it found one. In a bond or a structure the slab's atoms are marked (s) and the layer's (l), and z is from the slab's highest atom under the layer alone. Atoms count as bonded within 1.22 times the sum of their covalent radii plus 0.1 Å, and hollows of different stacking aren't told apart. Wavenumbers are with the slab held still, so by the reduced mass the stretch of a bond to one of its atoms is too low, by up to about half where that atom is much the lighter. The layer is held still too, so the stretch of a heavy atom's bond to one of its light atoms can be several times too low. The layer's copies are spectators, and whatever the equation names is added to them. Every structure has that same count, which stay whole on the slab but are arranged anew, and its energy is taken against the layer alone, as its own search arranged it, which needn't be the lowest way. What is added can squeeze the spectators into the rest of a small cell, which can cost more than on a wide face at this coverage. Only a metal atom that is added, bare or in a complex, may bond to spectators, and not if one of its ligands is their like. Any other bond to one counts as another species, and so as another step. Whether such a layer would form, or last at a process's temperature, isn't tested here.", "the_layer_alone_in_rev-vdW-DF2": {"copies_by_their_bonds": {"C to 1 Ru (×2); C to 1 Si": 2}}, "known_errors": ["Against 9 binding energies of H, O and small molecules on Ru, Rh and Ir, derived from measurements, the mean absolute error was 0.33 eV (29% of the mean size) in rev-vdW-DF2, 0.49 (43%) in r²SCAN+rVV10, 0.33 (29%) in optB88-vdW and 0.29 (25%) in RPBE. In rev-vdW-DF2, all of them were too strong. RPBE's error is mostly that of NH₃ and two alkanes, which it binds too weakly or not at all. In rev-vdW-DF2, 7 differences between them of over 0.2 eV (0.61 on average) were 25% off, and 100% had the right sign. So rev-vdW-DF2 missed our pass mark (0.2 eV and 25%, with differences under 50% off and 85% right in sign). Trends between faces are barely tested. No measured case had a halogen, a precursor or a large ligand, or was on Mo or a compound.", "That check is of clean faces. Among spectators only two values were checked, water's binding among O on Ru and CO's barrier to burning among O on Rh (with 0.44 of a layer, against the measured 0.5), and the mean absolute error was 0.18 eV (20% of the mean size) in rev-vdW-DF2, 0.33 (37%) in r²SCAN+rVV10, 0.18 (21%) in optB88-vdW and 0.27 (30%) in RPBE. These are too few for a pass.", "A lower arrangement may exist. A fragment that is no step's reactant has seldom had such a start.", "Of 161 random states and tops on covered faces, a search twice as long from another seed found one lower by over 0.1 eV for 29 (18%), by 1.12 eV at most, and only a higher one for 25. It found one for 1 of the 2 that had none.", "In 14 random cases with no spin in the narrower cells, VASP's r²SCAN+rVV10 gave the saddles' heights over their two ends within 0.008 eV of this program's on average (1.0% of their mean size), and 0.04 eV at worst."], "search": "The learned potential PET-MAD relaxed 72 starts, and then 32 changes to the lowest. Some were set aside, as it bonded to a spectator (5 starts). Another learned potential relaxed the lowest again. DFT relaxed 5 of the proposed structures.", "reaction": "Cl(g) → Cl*", "its_energy_eV": {"covered": {"rev-vdW-DF2": -3.28, "r²SCAN+rVV10": -3.3, "optB88-vdW": -3.3, "RPBE": -2.77, "range": "0.53 eV, 17% of their mean size (0.02 eV without RPBE)", "signs": "agree"}, "clean": {"rev-vdW-DF2": -3.04, "r²SCAN+rVV10": -3.07, "optB88-vdW": -2.99, "RPBE": -2.52}}, "rise_from_the_clean_face_eV": {"rev-vdW-DF2": -0.24, "r²SCAN+rVV10": -0.24, "optB88-vdW": -0.31, "RPBE": -0.25, "range": "0.07 eV, 27% of their mean size (0.07 eV without RPBE)", "signs": "agree"}, "in_rev-vdW-DF2": {"bonded": "Cl to 1 Ru", "bonded_on_the_clean_face": "Cl to 2 Ru", "bonds_to_the_slab_Å": {"Cl1–Ru(s)": [2.41]}, "bader_charge_e": -0.56, "work_function_eV": {"the_layer_alone": 4.26, "with_it": 4.67}, "wavenumbers_cm-1": "55 58 244", "to_the_nearest_spectators_Å": ["Cl1–H(l) 3.06", "Cl1–H(l) 3.08"], "structure_Å": "Cl1 0.00 0.00 2.09; Ru(s) 0.12 0.18 -0.31; H(l) -2.13 2.19 2.21; H(l) 2.78 -1.30 2.21"}, "run_times": ["a search for a fragment's layers with the learned potential PET-MAD (124 atoms): 1,858 s on 16 vCPUs (AMD EPYC).", "anneals by molecular dynamics, and relaxations with a learned potential, and not DFT (84 atoms): 142 s on one shared H100.", "relaxations with a learned potential, and not DFT, 2 runs (84 to 85 atoms): 1 to 2 s each on one shared H100.", "rev-vdW-DF2 relaxation of a slab in our DFT code, 9 runs (84 to 85 atoms): 56 to 137 s each on 16 vCPUs (AMD EPYC, Intel Xeon).", "rev-vdW-DF2 single point on a slab in our DFT code, with a search for lower electronic states, 4 runs (84 to 85 atoms): 29 to 270 s each on 16 vCPUs (AMD EPYC, Intel Xeon).", "a search for a fragment's poses with the learned potential PET-MAD (65 atoms): 47 s on 16 vCPUs (AMD EPYC).", "a search for a fragment's poses among spectators with the learned potential PET-MAD (85 atoms): 222 s on 16 vCPUs (Intel Xeon).", "r²SCAN+rVV10 single point on a slab in our DFT code, with a search for lower electronic states, 2 runs (84 to 85 atoms): 74 to 77 s each on 16 vCPUs (AMD EPYC).", "optB88-vdW single point on a slab in our DFT code, with a search for lower electronic states, 2 runs (84 to 85 atoms): 29 to 52 s each on 16 vCPUs (AMD EPYC, Intel Xeon).", "RPBE single point on a slab in our DFT code, with a search for lower electronic states, 2 runs (84 to 85 atoms): 23 to 24 s each on 16 vCPUs (AMD EPYC).", "rev-vdW-DF2 force constants of an adsorbate by finite differences in our DFT code (85 atoms): 60 s on 16 vCPUs (AMD EPYC)."]}